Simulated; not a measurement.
{"formula": "Tl2Pt2O7", "space_group": "Fd-3m", "property": "infrared spectrum", "method": {"name": "r²SCAN, from the harmonic vibrations at Γ and the Born charges", "program": "dft", "known_error": "In our tests of r²SCAN on 200 measured infrared and Raman lines of 41 crystals, half of the frequencies were within 1.6% and nine in ten within 7%, soft ones worst, but no intensity was compared with a measurement."}, "notes": ["By symmetry, the optical modes are A1g + Eg + 4T2g, seen in Raman spectra alone; 7T1u, seen in infrared spectra alone; and 3A2u + 3Eu + 2T1g + 4T2u, seen in neither.", "Only a few kinds of bond are examined in naming a mode's motion, so it may also stretch others.", "The lines are at their harmonic, transverse frequencies. Stability away from Γ wasn't calculated. Intensities are areas, averaged over directions and for a mole of the formula as it's written. A relative one has the largest as 100, and is null where symmetry forbids the line. Only the main shares of the kinetic energy are given.", "The values leave out spin–orbit coupling.", "The remaining notes are on the crystal's structure and ground state.", "With spin–orbit coupling a gap in r²SCAN is usually too narrow, so it needn't be nearer the real one than the gap without."], "caution": "The crystal's structure or ground state is in some doubt; see the notes after the results.", "values": {"infrared_active_lines": 7, "strongest_line_cm-1": 646, "its_intensity_km_per_mol": 2629, "total_intensity_km_per_mol": 4762, "highest_polar_longitudinal_frequency_cm-1": 679, "lines": [{"frequency_cm-1": 64, "symmetry": "T2u", "relative_intensity": null, "raman_active": false, "kinetic_energy": "Tl 99%"}, {"frequency_cm-1": 85, "symmetry": "Eu", "relative_intensity": null, "raman_active": false, "kinetic_energy": "Tl 86%"}, {"frequency_cm-1": 96, "symmetry": "T1u", "relative_intensity": 4, "raman_active": false, "kinetic_energy": "Tl 67%, Pt 26%"}, {"frequency_cm-1": 108, "symmetry": "T1u", "relative_intensity": 12, "raman_active": false, "kinetic_energy": "Tl 75%, Pt 22%"}, {"frequency_cm-1": 183, "symmetry": "T2u", "relative_intensity": null, "raman_active": false, "kinetic_energy": "Pt 93%"}, {"frequency_cm-1": 199, "symmetry": "A2u", "relative_intensity": null, "raman_active": false, "kinetic_energy": "Tl 93%"}, {"frequency_cm-1": 201, "symmetry": "Eu", "relative_intensity": null, "raman_active": false, "kinetic_energy": "Pt 75%"}, {"frequency_cm-1": 204, "symmetry": "T1u", "relative_intensity": 0, "raman_active": false, "kinetic_energy": "Pt 85%"}, {"frequency_cm-1": 242, "symmetry": "A2u", "relative_intensity": null, "raman_active": false, "kinetic_energy": "Pt 91%"}, {"frequency_cm-1": 243, "symmetry": "T1g", "relative_intensity": null, "raman_active": false, "kinetic_energy": "O 100%"}, {"frequency_cm-1": 314, "symmetry": "T2g", "relative_intensity": null, "raman_active": true, "kinetic_energy": "O 100%"}, {"frequency_cm-1": 364, "symmetry": "T1u", "relative_intensity": 14, "raman_active": false, "kinetic_energy": "O 93%"}, {"frequency_cm-1": 375, "symmetry": "T2g", "relative_intensity": null, "raman_active": true, "kinetic_energy": "O 100%"}, {"frequency_cm-1": 394, "symmetry": "T2u", "relative_intensity": null, "raman_active": false, "kinetic_energy": "O 96%"}, {"frequency_cm-1": 434, "symmetry": "T1u", "relative_intensity": 45, "raman_active": false, "kinetic_energy": "O 93%"}, {"frequency_cm-1": 439, "symmetry": "Eg", "relative_intensity": null, "raman_active": true, "kinetic_energy": "O 100%"}, {"frequency_cm-1": 472, "symmetry": "T2g", "relative_intensity": null, "raman_active": true, "kinetic_energy": "O 100%"}, {"frequency_cm-1": 476, "symmetry": "A1g", "relative_intensity": null, "raman_active": true, "kinetic_energy": "O 100%"}, {"frequency_cm-1": 529, "symmetry": "A2u", "relative_intensity": null, "raman_active": false, "kinetic_energy": "O 97%"}, {"frequency_cm-1": 564, "symmetry": "T1u", "relative_intensity": 6, "raman_active": false, "kinetic_energy": "O 90%"}, {"frequency_cm-1": 574, "symmetry": "Eu", "relative_intensity": null, "raman_active": false, "kinetic_energy": "O 87%"}, {"frequency_cm-1": 646, "symmetry": "T1u", "relative_intensity": 100, "raman_active": false, "kinetic_energy": "O 93%", "motion": "stretches Pt–O"}, {"frequency_cm-1": 673, "symmetry": "T2u", "relative_intensity": null, "raman_active": false, "kinetic_energy": "O 96%", "motion": "stretches Pt–O"}, {"frequency_cm-1": 684, "symmetry": "T1g", "relative_intensity": null, "raman_active": false, "kinetic_energy": "O 100%", "motion": "stretches Pt–O"}, {"frequency_cm-1": 719, "symmetry": "T2g", "relative_intensity": null, "raman_active": true, "kinetic_energy": "O 100%", "motion": "stretches Pt–O"}]}, "structure": {"origin_choice": 2, "cell": {"a": 10.188}, "sites": [["Tl", "16c", 0, 0, 0], ["Pt", "16d", 0.5, 0.5, 0.5], ["O", "8a", 0.125, 0.125, 0.125], ["O", "48f", 0.4153, 0.125, 0.125]], "relaxed_in": "r²SCAN", "starting_structure": "a calculated one from the Materials Project"}, "ground_state": {"method": "r²SCAN", "program": "dft", "energy_above_hull_meV_per_atom": 0, "magnetic_order": "none"}, "notes_on_the_results": {"notes": ["The Born charges, as means over directions and each element's atoms, are 3.80 for Tl, 1.62 for Pt and −1.55 for O. A line's dipole needn't follow from the mean Born charges, since their principal values run from 0.63 to 2.12 for Pt and from −2.74 to −0.59 for O. A flat surface's strongest phonon polariton, at which the permittivity is −1, lies at 675 cm⁻¹.", "The remaining notes are on the crystal's structure and ground state.", "In our tests on compounds of Rh, Ir, Pd, Pt or Au with oxygen or a halogen, so narrow a gap in r²SCAN was typically 45 to 65% narrower than HSE06's, which may itself be too wide."]}, "run_times": {"this_property": ["r²SCAN DFPT Γ-point phonons, permittivity and Born charges with their ground state (22 atoms, 5×5×5 k-mesh, further k-points of its own for the field's response): 84 s on 16 vCPUs (AMD EPYC)."]}}